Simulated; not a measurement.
{"formula": "Ti6GaSn2", "space_group": "P-62m", "property": "Bader charges", "method": {"name": "r²SCAN, with Bader's analysis of the density", "program": "our DFT code", "known_error": "In our tests on over 100 crystals, our DFT code's and VASP's mean charges of an element differed by 0.01 e in the median, and by about 0.3 e at most, in perchlorates, where our DFT code's match a calculation with all the electrons."}, "notes": ["A Bader charge is not an oxidation state: in a salt it's usually smaller, and in an alloy it also counts how the atoms share the space.", "Our own script averages the atoms' charges, and gives any maximum of the density on a bond between two like atoms of a non-metal or metalloid to those atoms.", "Electrons between the atoms, as in an electride, count as an atom's unless the density has a maximum there.", "The values leave out spin–orbit coupling."], "caution": "The crystal's structure or ground state is in some doubt; see the notes after the results.", "values": {"mean_charges_e": {"Ti": 0.98, "Ga": -2.2, "Sn": -1.84}, "mean_basin_volumes_Å3": {"Ti": 13.4, "Ga": 23.8, "Sn": 29.8}}, "structure": {"cell": {"a": 7.272, "c": 3.578}, "sites": [["Ti", "3f", 0.3896, 0, 0], ["Ti", "3g", 0.7528, 0, 0.5], ["Ga", "1a", 0, 0, 0], ["Sn", "2d", "1/3", "2/3", 0.5]], "relaxed_in": "r²SCAN", "starting_structure": "a calculated one from the Alexandria database"}, "ground_state": {"method": "r²SCAN", "program": "our DFT code", "energy_above_hull_meV_per_atom": 52, "magnetic_order": "antiferromagnetic"}, "notes_on_the_results": {"notes": ["The remaining notes are on the crystal's structure and ground state.", "Only some starts reach its moments, and DFT often gives such a metal moments that the real one lacks, so this one's may not be real.", "In its magnetic order, a distortion strains the crystal by up to 0.3% and shifts atoms by up to 0.01 Å, which is averaged out in the structure that is given."]}, "run_times": {"this_property": ["Our DFT code, r²SCAN single point with Bader charges (18 atoms, 512 k-points, spin-polarised): 2.5 min on 16 vCPUs (AMD EPYC)."]}}